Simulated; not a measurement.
{"formula": "AlCrS3", "space_group": "Pnma", "property": "refractive index and optical absorption", "method": {"name": "r²SCAN by independent particles, moved to HSE06's gap, without excitons, local fields, phonons or spin–orbit coupling", "program": "dft", "known_error": "We have no test on magnets, and in our tests on 54 other crystals with direct gaps over 1.2 eV, it missed the refractive index measured below the gap by 3% on average."}, "notes": ["In a magnet one shift for all transitions is crude, and those within an ion's own shell, which colour many such crystals, are missing.", "HSE06 can open a false gap in a magnetic chalcogenide, pnictide or intermetallic compound of V, Cr, Fe, Co or Ni that is really a metal, or make a real gap far too wide: in one of our tests three times the measured one.", "The onsets share the error of HSE06's gap. In our tests on 44 magnetic insulators of 3d metals, HSE06 missed the measured gap, mostly an edge of absorption, by 0.7 eV on average, and was usually too wide.", "Coordinates of k are in the reciprocal axes of the conventional cell.", "The remaining notes are on the crystal's structure and ground state.", "r²SCAN can choose the wrong magnetic order, or give one to a crystal that really has none."], "caution": "The crystal's structure or ground state is in some doubt; see the notes after the results.", "values": {"refractive_index_at_long_wavelengths": 2.4, "electronic_permittivity": 5.76, "refractive_index_at_589_nm": 2.55, "refractive_index_at_589_nm_by_polarisation": {"along a": 2.5, "along b": 2.64, "along c": 2.52}, "birefringence_at_long_wavelengths": 0.112, "birefringence_at_589_nm": 0.142, "abbe_number": 11, "onset_of_direct_absorption_at_1_per_μm_eV": 3.16, "onset_above_band_gap_eV": 0.19, "onset_of_direct_absorption_at_10_per_μm_eV": 3.38, "direct_absorption_at_589_nm_per_μm": 0, "efficiency_of_an_ideal_solar_cell_0.5_μm_thick_by_direct_absorption_percent": 3.1}, "structure": {"cell": {"a": 9.751, "b": 3.58, "c": 11.819}, "sites": [["Al", "4c", 0.2322, 0.25, 0.2046], ["Cr", "4c", 0.4045, 0.25, 0.8898], ["S", "4c", 0.2618, 0.25, 0.3917], ["S", "4c", 0.4045, 0.25, 0.6812], ["S", "4c", 0.4245, 0.25, 0.0962]], "relaxed_in": "r²SCAN", "starting_structure": "a guess, made by putting other elements into another crystal's structure, and relaxing or resizing it with learned potentials"}, "ground_state": {"method": "r²SCAN", "program": "dft", "energy_above_hull_meV_per_atom": 0, "magnetic_order": "antiferromagnetic"}, "notes_on_the_results": {"notes": ["Every transition is moved up by 0.93 eV, which makes the least direct gap 3.07 eV, as in HSE06. The band gap in HSE06 is 2.97 eV, and without phonons nothing is absorbed between the two.", "The transition across r²SCAN's least direct gap, at a point near k = (0.49, 0.22, 0), is weak: its Kane energy 2|p|²/m is 0.05 eV, as a mean over polarisations (0.00 along a, 0.16 along b and 0.00 along c). The first transition at that point whose mean Kane energy is 1 eV or more lies 0.80 eV higher.", "Some polarisation reaches 1 per μm at 3.11 eV, and at 3.20 eV all of them do, a spread of 0.09 eV. By axis, it is first reached at 3.15 eV along a, 3.11 eV along b and 3.20 eV along c.", "Up to 10 eV, the mean ε₂, smoothed, has peaks of 5.7 at 3.9 eV, 6.7 at 5.1 eV and 6.9 at 8.8 eV.", "Sunlight (AM1.5G) offers 2.0 mA/cm² above the band gap of 2.97 eV, of which a film 500 nm thick on a mirror, with no reflection at its front, absorbs 1.3 by direct transitions. With only the radiative loss of a perfect absorber with that gap, a film's efficiency would be 3.1%.", "The remaining notes are on the crystal's structure and ground state.", "Without a U, the gap in r²SCAN of a compound with moments on an open d shell can be several times too narrow."]}, "run_times": {"this_property": ["HSE06 single point with band energies (20 atoms, 24 k-points, bands at 8 k-points, spin-polarised): 88 s on 16 vCPUs (AMD EPYC).", "r²SCAN single point with independent-particle optics, 2 runs (20 atoms, 96 k-points, spin-polarised): 34 s (1 k-point for the optics, 53 empty bands) and 8.2 min (99 empty bands) on 16 vCPUs (AMD EPYC).", "Together these used 2.7 vCPU-hours."]}}